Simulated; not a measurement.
{"formula": "Ti3TaGe2C2", "space_group": "P3m1", "property": "orbital make-up of the electronic states", "method": {"name": "r²SCAN, with Löwdin's projections of the states", "program": "our DFT code", "known_error": "In our tests on 61 crystals, our DFT code and VASP agreed within 0.05 eV on a centre and 1 point on a share nine times in ten, but another choice of orbitals often changes a share by 10 to 60% of itself, and typically moves a centre by 0.1 eV, or by 0.3 for an early metal's d and 0.7 for a metal's p."}, "notes": ["Our DFT code projects the states on free atoms' orbitals, made orthogonal by Löwdin's method, and our own script averages over energy, so counts and shares are approximate.", "A shell's centre is the mean energy of the middle 80% of its filled states, over all its element's atoms, and its marks are the means around their 10% and 90% points. Its count includes its share of the bonds, so a formally empty shell has one too.", "Energies are from the Fermi level, and states are counted down to −17 eV. A shell may have gaps between its marks, so its centre is a mean and needn't be a level. Weight in a distant band can pull a mark far out, and the centre too.", "Densities of states are of both spins, and are converged to about 5%, except beside narrow peaks and in dips. Those at the Fermi level are averaged over about 0.1 eV, so beside a steep edge they take in its tail.", "The rest of the states lies in shells that aren't named, such as most elements' outer s, or in no orbital, as between the atoms. Most metals' empty p shells aren't projected on, so their neighbours' counts and shares take in part of that weight.", "These states are calculated without spin–orbit coupling, which would split Ta 5d."], "structure": {"cell": {"a": 3.1, "c": 12.947}, "sites": [["Ti", "1a", 0, 0, 0], ["Ti", "1a", 0, 0, 0.318], ["Ti", "1b", "1/3", "2/3", 0.4956], ["Ta", "1b", "1/3", "2/3", 0.8151], ["Ge", "1a", 0, 0, 0.653], ["Ge", "1b", "1/3", "2/3", 0.1589], ["C", "1c", "2/3", "1/3", 0.4065], ["C", "1c", "2/3", "1/3", 0.9119]], "relaxed_in": "r²SCAN", "starting_structure": "a calculated one, made by putting other elements into a structure from the Materials Project or the Crystallography Open Database and relaxing it with the learned potential PET-OMat"}, "values": {"filled_shells": {"Ti 3d": {"electrons_per_atom": 2.9, "centre_eV": -2.78, "lower_mark_eV": -7.2, "upper_mark_eV": -0.5}, "Ta 5d": {"electrons_per_atom": 4.0, "centre_eV": null, "lower_mark_eV": null, "upper_mark_eV": -0.9}, "Ge 4s": {"electrons_per_atom": 1.5, "centre_eV": -8.98, "lower_mark_eV": -11.3, "upper_mark_eV": -4.8}, "Ge 4p": {"electrons_per_atom": 2.9, "centre_eV": -3.48, "lower_mark_eV": null, "upper_mark_eV": -1.5}, "C 2p": {"electrons_per_atom": 3.3, "centre_eV": -4.09, "lower_mark_eV": -5.8, "upper_mark_eV": -2.7}}, "states_at_the_fermi_level_per_eV_per_atom": 0.4, "mean_states_per_eV_per_atom_in_ranges_from_the_fermi_level": {"−1.5 to 0 eV": 0.33, "−0.3 to 0 eV": 0.34, "0 to 0.3 eV": 0.47, "0 to 1.5 eV": 0.6}, "shares_at_the_fermi_level_percent": {"Ti 3d": 62, "Ta 5d": 17, "Ge 4p": 14, "C 2p": 3, "Ge 4s": 1, "the rest": 3}, "states_at_the_fermi_level_per_eV_per_atom_of_its_element": {"Ti 3d": 0.66, "Ta 5d": 0.54, "Ge 4s": 0.018, "Ge 4p": 0.22, "C 2p": 0.053}}, "ground_state": {"method": "r²SCAN", "program": "our DFT code", "energy_above_hull_meV_per_atom": 6, "magnetic_order": "none"}, "notes_on_the_results": {"notes": ["Part of Ta 5d lies far down, among the s bands, which pull its lower mark down to −9.1 eV, and can pull its centre too, which comes out at −3.81 eV, so neither is given as a value.", "Part of Ge 4p lies far down, among the s bands, which pull its lower mark down to −7.6 eV, so that isn't given as a value.", "Within 1.5 eV of the Fermi level the density of states, per eV and atom and averaged over about 0.1 eV, is highest (0.81) at +1.25 eV. Within 1.5 eV of the Fermi level it is lowest (0.24) at −0.35 eV."]}, "run_times": {"this_property": ["Our DFT code, r²SCAN single point with density of states (8 atoms, 507 k-points, 2,880-point k-mesh for the density of states): 17 s on 16 vCPUs (AMD EPYC)."]}}